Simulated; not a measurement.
{"formula": "V6WAl", "space_group": "Amm2", "property": "plasma frequency and Fermi velocity", "method": {"name": "r²SCAN", "program": "The DFT code and BoltzTraP2 26.3.1", "known_error": "In our tests on 28 metals, its plasma frequencies missed the measured ones by 13% in the median and were mostly too high, most of all in the magnets Fe and FeSn, at 1.7 and 2.6 times the measured."}, "notes": ["BoltzTraP2 interpolated the bands from 2130 irreducible k-points. The sums over the Fermi surface are at 300 K, without spin–orbit coupling. The plasma frequency is Drude's, unscreened. All electrons are taken to have one mean free path λ, which isn't calculated. Correlations that make electrons heavier are left out.", "These are the figures of the magnetic order that is given, and can change much with that order."], "caution": "The crystal's structure or ground state is in some doubt; see the notes after the results.", "structure": {"cell": {"a": 4.228, "b": 6.063, "c": 8.588}, "sites": [["V", "2a", 0, 0, 0], ["V", "2b", 0.5, 0, 0.256], ["V", "4d", 0, 0.2286, 0.2575], ["V", "4e", 0.5, 0.2471, 0.0073], ["W", "2a", 0, 0, 0.5164], ["Al", "2b", 0.5, 0, 0.7571]], "relaxed_in": "r²SCAN", "starting_structure": "a calculated one from the Alexandria database"}, "values": {"plasma_frequency_eV": 3.52, "rms_fermi_velocity_1e5_m_per_s": 2.32, "resistivity_times_mean_free_path_1e-16_ohm_m2": 10.4, "lowest_plasma_frequency_eV": 2.83, "highest_plasma_frequency_eV": 4.29, "resistivity_times_mean_free_path_along_best_axis_1e-16_ohm_m2": 7.16, "resistivity_times_mean_free_path_along_worst_axis_1e-16_ohm_m2": 15.8, "spin_polarisation_of_current_percent": 6}, "ground_state": {"method": "r²SCAN", "program": "dft", "energy_above_hull_meV_per_atom": 48, "magnetic_order": "ferromagnetic", "kind_of_order_is_decided_in_this_method": false}, "notes_on_the_results": {"notes": ["The plasma frequency is 4.29 eV along b, 3.28 along c and 2.83 along a, with a root mean square of 3.52.", "The resistivity times λ is 7.16 × 10⁻¹⁶ Ω m² along b, 11.7 along c and 15.8 along a, with a harmonic mean of 10.4.", "The mean plasma frequency is 2.56 eV for the majority spin and 2.41 eV for the minority spin, which add in squares. In these sums the two spins have 0.49 and 0.73 states per eV and atom, with root-mean-square velocities of 2.66 and 2.06 × 10⁵ m/s. With one relaxation time, the current's spin polarisation is 6%, in favour of the majority spin.", "The remaining notes are on the crystal's structure and ground state.", "The magnetic order is undecided, since the lowest states are too close to rank with confidence. DFT often gives a metal weak moments that the real one lacks, so this one's may not be real."]}, "run_times": {"this_property": ["r²SCAN single point with band energies, 9 runs (8 atoms, 768 k-points, spin-polarised): from 25 s (bands at 120 k-points) to 47 s (bands at 768 k-points) on 16 vCPUs (AMD EPYC), summing to 5.7 min.", "BoltzTraP2, band interpolation and Boltzmann transport, 4 runs (8 atoms, 16 bands): from 7 s (120 irreducible k-points) to 28 s (2,130 irreducible k-points) on 4 vCPUs (AMD EPYC), summing to 52 s.", "Together these used 94 vCPU-minutes."]}}